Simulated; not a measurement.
{"formula": "Ti2Te", "space_group": "I4/mmm", "property": "electric field gradients and quadrupole couplings", "method": {"name": "r²SCAN", "program": "dft", "known_error": "In our tests on 74 crystals, 83 quadrupole couplings of various elements lay typically 10% from the measured ones, and within 25% four times in five, though small ones can be far off."}, "notes": ["The gradients are for atoms at rest. Vzz is the tensor's principal value of largest size. A coupling is the size of eQVzz/h, for the isotope's tabulated quadrupole moment Q (Stone, IAEA, INDC(NDS)-0833, 2021).", "Spin–orbit coupling is left out, which can move the gradients at and beside Te. In our tests it moved some heavy elements' by next to nothing, and Bi's in Bi₂Se₃ by over half."], "caution": "Some of these results are doubtful; see the notes after them.", "structure": {"cell": {"a": 3.535, "c": 8.757}, "sites": [["Ti", "4e", 0, 0, 0.3316], ["Te", "2a", 0, 0, 0]], "relaxed_in": "r²SCAN", "starting_structure": "a calculated one from the Open Quantum Materials Database"}, "values": {"sites": {"Ti": {"Vzz_1e21_V_per_m2": -3.05, "asymmetry": 0.0, "Vzz_axis": "along c (along its bonds to Te and Ti)", "isotope": "49Ti", "quadrupole_coupling_size_MHz": 18.2, "highest_NQR_line_MHz": 3.9}, "Te": {"Vzz_1e21_V_per_m2": 10.0, "asymmetry": 0.0}}}, "ground_state": {"method": "r²SCAN", "program": "dft", "energy_above_hull_meV_per_atom": 139, "magnetic_order": "none"}, "notes_on_the_results": {"notes": ["At Te, a coarser mesh of k-points may change the gradient by up to a quarter, or by 0.04 × 10²¹ V/m² where it is small.", "The remaining notes are on the crystal's structure and ground state.", "Another structure of this formula, one built by analogy with a form of Hf₂Te, in space group C2/m, lies 105 meV per atom below the crystal."]}, "run_times": {"this_property": ["r²SCAN single point with electric field gradients (3 atoms, 18,432 k-points): 6 s on 16 vCPUs (AMD EPYC).", "r²SCAN single point with electric field gradients (3 atoms, 7,776 k-points): 17 s on 4 vCPUs (AMD EPYC).", "Together these used 2.7 vCPU-minutes."]}}